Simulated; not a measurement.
{"formula": "Li3VSe2S2", "space_group": "Cmm2", "property": "relaxed structure and formation energy", "method": {"name": "r²SCAN+rVV10", "program": "dft"}, "notes": ["A learned potential took the relaxation's first steps, and DFT finished it. No distortion of lower symmetry was looked for, except any that an order of spins or orbitals brings, so the crystal may be unstable against one.", "The hull is built from a list of measured and predicted phases of these elements, in the same method. Most of those were relaxed by a learned potential and then loosely by DFT, which in a few left the potential's cell as it was.", "In our tests the cohesive energies of 22 transition metals missed by 0.4 eV per atom on average, and a compound carries its elements' errors in proportion.", "A label such as Li1 counts that element's sites, in the structure's order.", "The formation energy is relative to bcc Li, bcc V, trigonal Se and orthorhombic S₈.", "Our list of phases has no other structure of this formula, so none was compared.", "The gap in r²SCAN+rVV10 is typically 20 to 30% too narrow, by our tests."], "values": {"formation_energy_eV_per_atom": -1.148, "energy_above_hull_meV_per_atom": 75, "cohesive_energy_eV_per_atom": 3.82, "band_gap_eV": 1.86, "gap_is_direct": false, "least_direct_gap_eV": 2.13, "density_g_per_cm3": 2.29, "volume_Å3_per_atom": 26.62, "magnetic_order": "none", "dimensions_of_bonding": 3, "is_polar": true, "nearest_neighbours_Å": {"V–S": 2.15, "V–Se": 2.28, "Li–S": 2.42}, "neighbours": {"Li1": "2 S at 2.43 Å and 2 Se at 2.55 Å [LiS₂Se₂ tetrahedron, angles 92 to 118°]", "Li2": "2 S at 2.42 Å and 2 Se at 2.57 Å [LiS₂Se₂ tetrahedron, angles 93 to 120°]", "V": "2 S at 2.15 Å and 2 Se at 2.28 Å [VS₂Se₂ tetrahedron]", "Se": "1 V at 2.28 Å and 3 Li (1 at 2.55 and 2 at 2.57 Å)", "S": "1 V at 2.15 Å and 3 Li (2 at 2.42 and 1 at 2.43 Å)"}, "shortest_distances_of_other_pairs_Å": {"Li–V": 2.94}, "lowest_mixture_of_other_formulas": [{"formula": "LiVS2", "space_group": "P-3m1", "share_of_atoms": 0.5, "formation_energy_eV_per_atom": -1.38, "structure_is_from": "the Materials Project"}, {"formula": "Li2Se", "space_group": "Fm-3m", "share_of_atoms": 0.375, "formation_energy_eV_per_atom": -1.42, "structure_is_from": "the Materials Project"}, {"formula": "Se", "share_of_atoms": 0.125}], "energy_above_that_mixture_meV_per_atom": 75}, "structure": {"cell": {"a": 8.171, "b": 8.722, "c": 5.976}, "sites": [["Li", "2a", 0, 0, 0], ["Li", "4c", 0.25, 0.25, 0.4859], ["V", "2a", 0, 0, 0.4919], ["Se", "4d", 0.229, 0, 0.7103], ["S", "4e", 0, 0.2003, 0.2827]], "relaxed_in": "r²SCAN+rVV10", "before_relaxation": {"source": "a calculated one from the Open Quantum Materials Database", "space_group": "Cmm2", "cell": {"a": 8.395, "b": 8.617, "c": 6.013}, "sites": [["Li", "2a", 0, 0, 0], ["Li", "4c", 0.25, 0.25, 0.4757], ["V", "2a", 0, 0, 0.4907], ["Se", "4d", 0.2236, 0, 0.7092], ["S", "4e", 0, 0.2045, 0.282]]}}, "notes_on_the_results": {"notes": ["Through its 2 Se and 2 S, each Li shares edges with 2 V, and corners with 8 Li (Li–S/Se–Li 114 to 119°). Through its 2 Se and 2 S, V shares edges with 6 Li.", "No moments survive from a start with parallel spins.", "The band gap is indirect, from the zone-boundary point k = (0, 1, 0.5) to Γ. The least direct gap lies at the zone-boundary point k = (0, 1, 0). Here k is in the reciprocal axes of the conventional cell."], "on_the_method": {"known_error": "On compounds with a large volume per atom in our tests, it missed measured formation enthalpies by 0.06 eV per atom and volumes by 1.7% on average. Its competing phases and elements may have used any of our builds. Put on one zero, their energies agreed within 0.13 meV per atom in nine of ten, but about one magnetic run in fifty ended in another state."}}, "run_times": {"relaxation_and_ground_state": ["The learned potential PET-OMat, first guess at the structure, which DFT may not use (8 atoms): 14 s on 4 vCPUs (AMD EPYC).", "r²SCAN+rVV10 single point, 2 runs (8 atoms): 8 s (48 k-points, spin-polarised) and 11 s (200 k-points) on 4 vCPUs (AMD EPYC).", "r²SCAN+rVV10 relaxation (8 atoms, 48 k-points, 6 steps): 11 s on 4 vCPUs (AMD EPYC).", "r²SCAN+rVV10 single point with band energies, 2 runs (8 atoms, 48 k-points): 9 s (bands at 77 k-points) and 9 s (bands at 21 k-points) on 4 vCPUs (AMD EPYC).", "Together these used 4.1 vCPU-minutes."]}}